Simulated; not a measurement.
{"material": "amorphous Ge₄₀Sb₂₆Se₂₀Te₁₄", "nominal_atomic_percent": {"Ge": 40.0, "Sb": 26.0, "Se": 20.0, "Te": 14.0}, "how_its_cells_were_made": "A learned potential (a NEP) cooled 6 melts of about 100 atoms (starting temperature 1200 K) at 0.7 K/ps, under 0.3 GPa, and another, PET-MAD, annealed them. VASP, in r²SCAN+rVV10 without spin, then relaxed each glass's atoms and volume at 0 K. The melts were cooled under a load, which was chosen to bring six trial glasses near their measured densities. So fast a quench leaves more disorder than a real glass has, and the composition may really crystallise or unmix.", "cell": "Number 1 of 6. One cell's values scatter about the glass's.", "atoms_in_the_cell": {"Ge": 40, "Sb": 26, "Se": 20, "Te": 14}, "structure": {"method": "A learned potential's quench, last relaxed in r²SCAN+rVV10 by our DFT code.", "cubic_cell_side_angstrom": 14.242, "positions_angstrom": {"Ge": [[7.2, 11.94, 1.92], [14.15, 4.81, 8.47], [10.12, 13.52, 7.39], [4.53, 5.89, 12.63], [0.45, 11.32, 13.64], [1.71, 4.34, 0.56], [14.05, 0.63, 1.94], [7.28, 0.59, 13.47], [1.67, 9.96, 3.28], [12.19, 4.34, 9.88], [3.8, 5.77, 6.42], [0.77, 6.2, 4.22], [2.04, 12.07, 6.9], [5.27, 0.23, 4.71], [12.87, 5.09, 4.54], [11.94, 1.88, 10.21], [1.37, 12.23, 4.43], [3.42, 13.59, 1.14], [9.2, 7.59, 12.74], [13.28, 3.65, 6.47], [3.09, 14.11, 8.27], [1.44, 6.44, 1.84], [8.42, 10.45, 5.3], [13.74, 7.84, 1.16], [4.13, 9.06, 10.91], [5.06, 5.25, 2.47], [8.51, 13.95, 5.53], [6.03, 10.68, 6.01], [5.08, 7.73, 14.22], [3.04, 9.95, 7.78], [8.68, 11.36, 9.96], [11.0, 6.43, 5.49], [11.07, 9.35, 12.67], [12.01, 0.88, 7.82], [0.06, 7.22, 8.03], [6.35, 1.57, 8.15], [7.41, 6.8, 5.2], [7.8, 10.71, 13.79], [8.22, 8.58, 3.6], [4.1, 5.12, 8.85]], "Sb": [[12.26, 0.69, 3.96], [2.63, 11.02, 0.9], [5.53, 6.89, 10.34], [14.16, 10.75, 10.35], [11.24, 6.71, 1.46], [7.68, 7.71, 0.87], [0.67, 8.43, 5.68], [4.1, 2.18, 11.56], [13.64, 2.94, 0.61], [10.83, 13.5, 13.03], [1.73, 8.65, 9.67], [5.82, 3.64, 13.41], [1.86, 5.8, 12.57], [12.79, 12.69, 0.82], [13.77, 8.81, 12.9], [10.07, 7.37, 7.8], [3.97, 3.05, 1.31], [9.89, 3.94, 12.94], [1.93, 3.88, 10.03], [9.71, 4.61, 8.86], [14.12, 1.18, 6.14], [11.65, 4.0, 2.48], [3.59, 8.36, 5.74], [4.74, 10.21, 13.32], [2.13, 0.33, 3.32], [3.81, 7.61, 2.28]], "Se": [[9.05, 12.32, 3.82], [5.66, 5.03, 4.88], [7.67, 12.63, 12.29], [7.39, 5.26, 1.72], [8.63, 5.65, 11.35], [8.92, 13.84, 9.39], [10.93, 11.11, 10.97], [13.57, 9.81, 2.49], [10.67, 8.13, 3.72], [6.04, 3.76, 9.32], [7.64, 9.13, 11.74], [9.64, 2.08, 11.08], [6.45, 13.14, 6.56], [9.06, 5.06, 5.28], [10.18, 10.44, 0.39], [2.07, 4.48, 5.31], [1.72, 12.03, 11.68], [6.58, 7.79, 7.13], [10.93, 2.93, 6.86], [5.88, 13.98, 1.28]], "Te": [[1.13, 1.11, 9.43], [13.83, 11.97, 7.83], [12.26, 8.21, 9.32], [12.94, 12.29, 4.66], [12.4, 5.18, 12.34], [7.51, 1.86, 4.58], [13.15, 0.51, 12.03], [5.15, 10.71, 9.1], [4.02, 1.78, 6.67], [5.06, 14.11, 10.17], [2.41, 0.78, 13.4], [5.28, 10.81, 3.37], [10.27, 10.85, 7.2], [9.41, 0.73, 0.85]]}}, "density": {"method": "The volume that VASP's r²SCAN+rVV10 gave after the learned potential's quench.", "known_error": "It was about 4% under the measured density in 32 chalcogenide glasses and films.", "g_per_cm3": 5.42}, "thermal_conductivity": {"method": "Calculated by the harmonic theory of Allen and Feldman, in r²SCAN+rVV10 without spin, by our plane-wave PAW DFT code. That relaxed the cell's atoms again at its volume, to 0.003 eV/Å, and found its force constants by perturbation theory, at 300 eV and Γ. They were interpolated to 4×4×4 wavevectors, with the long-ranged forces of the Born charges. A mode's diffusivity sums its couplings to the others by the heat flux, and we gave that sum's delta function a Gaussian's standard deviation of 0.38 meV, which is four spacings of the lower half of the modes. The modes have Bose–Einstein statistics, and the structure is frozen at every temperature. Anharmonicity, the long free paths of sound waves, any electrons' heat and a film's interfaces are left out.", "known_error": "It usually reads low, and it failed its check on changes. For about 35 chalcogenide glasses and films at room temperature, it gave a median of about 0.75 of the measured value, and 0.6 to 1.15 for eight in ten. Most bulk selenides read about 0.7, as did Ge₂Sb₂Te₅, the best-measured film, while one laboratory's films and two Te-rich glasses mostly read high. It followed the changes among bulk Ge–Ga–Se glasses, but among like tellurides it did worse than assuming none. Other temperatures are unchecked, and many such glasses soften or crystallise below 600 K.", "at_300_k_w_per_m_k": 0.171, "along_x_y_and_z_at_300_k_w_per_m_k": [0.146, 0.172, 0.194], "by_temperature_w_per_m_k": {"100 K": 0.157, "150 K": 0.165, "200 K": 0.168, "250 K": 0.17, "300 K": 0.171, "400 K": 0.172, "500 K": 0.172, "600 K": 0.172}}, "dielectric_response": {"method": "Perturbation theory in r²SCAN+rVV10 by our DFT code, on one shifted k-point, with the ions' part from the harmonic modes at Γ. One soft mode can dominate that part in a cell.", "known_error": "These weren't checked against measurements, and defect levels in a quenched cell's gap can inflate them. In 99 chalcogenide cells the electronic constant was a median 6% above that of a method in VASP, and the static one 9%. In this cell, the program warned that the k-points may be too few for this response.", "electronic_dielectric_constant": 26.8, "static_dielectric_constant": 55.8, "mean_born_charges_e": {"Ge": 1.46, "Sb": 0.68, "Se": -2.62, "Te": -1.7}}, "run_times": ["r²SCAN+rVV10 relaxation, perturbation theory with a field and Allen–Feldman sums in our DFT code (100 atoms): 946 s on 16 vCPUs (AMD EPYC)."]}